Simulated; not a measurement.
{"formula": "RbBaFe2Cl8", "space_group": "C2/m", "property": "a calculation that gave no result", "of": {"calculation": "a sum over the Fermi surface"}, "method": {"name": "a sum over the Fermi surface, for the crystal as relaxed in r²SCAN+U+rVV10 (U = 2.5 eV on Fe)", "program": "dft"}, "notes": ["The remaining notes are on the crystal's structure and ground state.", "r²SCAN+U+rVV10 can choose the wrong magnetic order, or give one to a crystal that really has none."], "caution": "The crystal's structure or ground state is in some doubt; see the notes after the results.", "structure": {"cell": {"a": 9.822, "b": 7.043, "c": 10.502, "beta": 93.11}, "sites": [["Rb", "2a", 0, 0, 0], ["Ba", "2c", 0, 0, 0.5], ["Fe", "4i", 0.4272, 0, 0.7489], ["Cl", "4i", 0.3174, 0, 0.5503], ["Cl", "4i", 0.3259, 0, 0.9325], ["Cl", "8j", 0.0666, 0.2447, 0.7414]], "relaxed_in": "r²SCAN+U+rVV10 (U = 2.5 eV on Fe)", "starting_structure": "a calculated one from the Alexandria database"}, "ground_state": {"method": "r²SCAN+U+rVV10", "program": "dft", "energy_above_hull_meV_per_atom": 105, "magnetic_order": "ferromagnetic", "kind_of_order_is_decided_in_this_method": false}, "notes_on_the_results": {"notes": ["The sums over the Fermi surface didn't settle. Its pockets are too small for the densest k-meshes that were used.", "The remaining notes are on the crystal's structure and ground state.", "The crystal's relaxation moved far from the starting structure.", "The magnetic order is undecided, since the lowest states are too close to rank with confidence.", "The ground state's Fermi level lies about 0.1 eV above a gap of about 1.4 eV, with 1 electron between them for every 12 atoms, and less than 0.1 eV below a gap of about 1.5 eV, with 1 hole between them for every 12 atoms.", "The crystal comes out as a metal with its U, which suits insulators: a U favours moments, and an order of charges or orbitals that would open a gap can be missed."]}, "run_times": {"this_calculation": ["r²SCAN+U+rVV10 single point with band energies, 25 runs (12 atoms, 256 k-points, spin-polarised): from 58 s (bands at 684 k-points) to 2.2 min (bands at 662 k-points) on 16 vCPUs (Intel Xeon), summing to 40 min.", "BoltzTraP2, band interpolation and Boltzmann transport, 4 runs (12 atoms, 2 bands): from 1 s (168 irreducible k-points) to 6 s (1,234 irreducible k-points) on 4 vCPUs (AMD EPYC), summing to 11 s.", "BoltzTraP2, band interpolation and Boltzmann transport, 2 runs (12 atoms, 2 bands): 68 s (3,416 irreducible k-points) and 4.4 min (9,924 irreducible k-points) on 32 vCPUs (AMD EPYC).", "Together these used 14 vCPU-hours."]}}